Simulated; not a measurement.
{"series": "Ir on W's site in different crystals", "what_changes": "the host, in order of its band gap", "about": "These values are gathered from the members' own records, and the series may have further members that aren't given here. A pair of members is compared in the methods that have both. The methods disagree on it if two put it in opposite orders, each by more than any stated margin, and it's otherwise too close to tell if one is within that margin. Signs are counted likewise. A percentage is null where the mean size is within the margin. Agreement between methods doesn't show that they're right.", "quantities": [{"quantity": "the donor level, at which it stops being positive, in eV below the conduction-band bottom", "methods_and_checks": ["Each member is one guest atom in a supercell at one k-point, corrected for the cell's size, and usually by a larger cell in r²SCAN, which in narrow gaps has four. With VASP its structures were searched for in PBEsol and relaxed in r²SCAN, with rVV10 where that is named. The hybrids HSE06 and DD-RSH-CAM, in our DFT code, start mainly from those and from each other's, and r²SCAN's levels are set against HSE06's band edges, so the three aren't independent. Spin–orbit coupling is left out. Where an element has several sites, members may be on different ones. A value that isn't settled is left out, and the members' own records have further doubts. On 104 measured levels r²SCAN was 14% of the gap off on average, which passed our mark. It missed on 3d metals on a site and in Ge. On 105 measured levels HSE06 was 13% of the gap off on average, which passed our mark. It missed on 3d metals on a site, on interstitials and in Ge. On 98 measured levels DD-RSH-CAM was 16% of the gap off on average, which passed our mark. It missed on 3d metals on a site, on interstitials, in Ge, on single acceptors, on interstitial hydrogen and on 3d metals. The tests of the method as it's run here weren't blind: the calculation, and our rules for which values count, were refined after results on those cases had been seen, though nothing was fitted to them. In earlier blind tests against measurement, all three passed our mark on hydrogen and missed it on single donors, and r²SCAN passed it on 3d metals and missed it on single acceptors. A level in the gap is never negative, so the tally of signs says nothing here."], "members": [{"member": "WSe2 (P6_3/mmc)", "r²SCAN+rVV10": 0.79, "HSE06": 0.84, "DD-RSH-CAM": 0.84}, {"member": "WS2 (P6_3/mmc)", "r²SCAN+rVV10": 1.15, "HSE06": 1.22, "DD-RSH-CAM": 1.26}, {"member": "WO3 (P2_1/c)", "r²SCAN": 1.99, "HSE06": 2.3, "DD-RSH-CAM": 2.15}], "agreement": {"margin": 0.05, "all methods": {"on_each_member's_sign": {"agree": 3, "disagree": 0}, "on_each_pair's_order": {"agree": 3, "disagree": 0}}, "DD-RSH-CAM against HSE06": {"on_each_member's_sign": {"agree": 3, "disagree": 0}, "on_each_pair's_order": {"agree": 3, "disagree": 0}, "mean_difference": -0.0367, "mean_absolute_difference_as_percent_of_the_mean_size": 4.4, "mean_absolute_difference_in_changes_between_members_as_percent_of_their_mean_size": 13.0}, "r²SCAN+rVV10 against HSE06": {"on_each_member's_sign": {"agree": 2, "disagree": 0}, "on_each_pair's_order": {"agree": 1, "disagree": 0}, "mean_difference": -0.06, "mean_absolute_difference_as_percent_of_the_mean_size": 5.8, "mean_absolute_difference_in_changes_between_members_as_percent_of_their_mean_size": 5.3}}}, {"quantity": "the acceptor level, at which it turns negative, in eV above the valence-band top", "methods_and_checks": ["Each member is one guest atom in a supercell at one k-point, corrected for the cell's size, and usually by a larger cell in r²SCAN, which in narrow gaps has four. With VASP its structures were searched for in PBEsol and relaxed in r²SCAN, with rVV10 where that is named. The hybrids HSE06 and DD-RSH-CAM, in our DFT code, start mainly from those and from each other's, and r²SCAN's levels are set against HSE06's band edges, so the three aren't independent. Spin–orbit coupling is left out. Where an element has several sites, members may be on different ones. A value that isn't settled is left out, and the members' own records have further doubts. On 104 measured levels r²SCAN was 14% of the gap off on average, which passed our mark. It missed on 3d metals on a site and in Ge. On 105 measured levels HSE06 was 13% of the gap off on average, which passed our mark. It missed on 3d metals on a site, on interstitials and in Ge. On 98 measured levels DD-RSH-CAM was 16% of the gap off on average, which passed our mark. It missed on 3d metals on a site, on interstitials, in Ge, on single acceptors, on interstitial hydrogen and on 3d metals. The tests of the method as it's run here weren't blind: the calculation, and our rules for which values count, were refined after results on those cases had been seen, though nothing was fitted to them. In earlier blind tests against measurement, all three passed our mark on hydrogen and missed it on single donors, and r²SCAN passed it on 3d metals and missed it on single acceptors. A level in the gap is never negative, so the tally of signs says nothing here."], "members": [{"member": "WSe2 (P6_3/mmc)", "r²SCAN+rVV10": 0.89, "HSE06": 0.86, "DD-RSH-CAM": 0.87}, {"member": "WS2 (P6_3/mmc)", "r²SCAN+rVV10": 0.78, "HSE06": 0.64, "DD-RSH-CAM": 0.69}, {"member": "WO3 (P2_1/c)", "r²SCAN": 1.72, "HSE06": 1.52, "DD-RSH-CAM": 2.0}], "agreement": {"margin": 0.05, "all methods": {"on_each_member's_sign": {"agree": 3, "disagree": 0}, "on_each_pair's_order": {"agree": 3, "disagree": 0}}, "DD-RSH-CAM against HSE06": {"on_each_member's_sign": {"agree": 3, "disagree": 0}, "on_each_pair's_order": {"agree": 3, "disagree": 0}, "mean_difference": 0.18, "mean_absolute_difference_as_percent_of_the_mean_size": 17.9, "mean_absolute_difference_in_changes_between_members_as_percent_of_their_mean_size": 53.4}, "r²SCAN+rVV10 against HSE06": {"on_each_member's_sign": {"agree": 2, "disagree": 0}, "on_each_pair's_order": {"agree": 1, "disagree": 0}, "mean_difference": 0.085, "mean_absolute_difference_as_percent_of_the_mean_size": 11.3, "mean_absolute_difference_in_changes_between_members_as_percent_of_their_mean_size": 50.0}}}, {"quantity": "formation energy from the elements at 0 K, with the Fermi level in mid-gap, in eV", "methods_and_checks": ["The guest comes from its element at 0 K, and any atom that it replaces returns to its own, so no compound limits their chemical potentials. The Fermi level is in the middle of HSE06's gap, and each method has its own lowest charge there. The elements have r²SCAN's structures and magnetic orders in each method, but for weak moments and moves worth under 0.05 eV, and any change that r²SCAN found in a larger supercell is added in each. Unless it's noted otherwise, the r²SCAN and rev-vdW-DF2 values are VASP's, shifted by our DFT code's difference from it on single points in r²SCAN. The HSE06 value comes from the same code and supercells as its levels, with no dispersion forces. The rev-vdW-DF2 value comes from single points in VASP on r²SCAN's structures and spins, at each charge within 0.5 eV of the lowest in r²SCAN. HSE06's and rev-vdW-DF2's formation energies haven't been checked against measurements."], "members": [{"member": "WSe2 (P6_3/mmc)", "note": "The charge in mid-gap is 0 in r²SCAN+rVV10, 0 in HSE06, +1 in rev-vdW-DF2. HSE06's value rests on elemental Ir and W, and a hybrid is poorly suited to a metal with partly filled d bands.", "r²SCAN+rVV10": 3.28, "HSE06": 3.11, "rev-vdW-DF2": 3.18}, {"member": "WS2 (P6_3/mmc)", "note": "HSE06's value rests on elemental Ir and W, and a hybrid is poorly suited to a metal with partly filled d bands.", "r²SCAN+rVV10": 4.21, "HSE06": 4.0, "rev-vdW-DF2": 4.14}, {"member": "WO3 (P2_1/c)", "note": "The charge in mid-gap is 0 in r²SCAN, −1 in HSE06, 0 in rev-vdW-DF2. HSE06's value rests on elemental Ir and W, and a hybrid is poorly suited to a metal with partly filled d bands.", "r²SCAN": 7.61, "HSE06": 7.63, "rev-vdW-DF2": 7.3}], "agreement": {"margin": 0.1, "all methods": {"on_each_member's_sign": {"agree": 3, "disagree": 0}, "on_each_pair's_order": {"agree": 3, "disagree": 0}}, "rev-vdW-DF2 against HSE06": {"on_each_member's_sign": {"agree": 3, "disagree": 0}, "on_each_pair's_order": {"agree": 3, "disagree": 0}, "mean_difference": -0.04, "mean_absolute_difference_as_percent_of_the_mean_size": 3.7, "mean_absolute_difference_in_changes_between_members_as_percent_of_their_mean_size": 10.4}, "r²SCAN+rVV10 against HSE06": {"on_each_member's_sign": {"agree": 2, "disagree": 0}, "on_each_pair's_order": {"agree": 1, "disagree": 0}, "mean_difference": 0.19, "mean_absolute_difference_as_percent_of_the_mean_size": 5.3, "mean_absolute_difference_in_changes_between_members_as_percent_of_their_mean_size": 4.5}}}]}